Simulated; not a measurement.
{"formula": "Ba4Zn3Ge5", "space_group": "P-6m2", "property": "Bader charges", "method": {"name": "r²SCAN, with Bader's analysis of the density", "program": "our DFT code", "known_error": "In our tests on over 100 crystals, our DFT code's and VASP's mean charges of an element differed by 0.01 e in the median, and by about 0.3 e at most, in perchlorates, where our DFT code's match a calculation with all the electrons."}, "notes": ["Sites are numbered by element in the order of the structure's list, and are given only where an element's atoms differ by 0.05 e or more.", "A Bader charge is not an oxidation state: in a salt it's usually smaller, and in an alloy it also counts how the atoms share the space.", "Our own script averages the atoms' charges, and gives any maximum of the density on a bond between two like atoms of a non-metal or metalloid to those atoms.", "Electrons between the atoms, as in an electride, count as an atom's unless the density has a maximum there."], "structure": {"cell": {"a": 4.429, "c": 19.649}, "sites": [["Ba", "2g", 0, 0, 0.1247], ["Ba", "2g", 0, 0, 0.3729], ["Zn", "1c", "1/3", "2/3", 0], ["Zn", "2i", "2/3", "1/3", 0.2502], ["Ge", "1d", "1/3", "2/3", 0.5], ["Ge", "1e", "2/3", "1/3", 0], ["Ge", "1f", "2/3", "1/3", 0.5], ["Ge", "2h", "1/3", "2/3", 0.2475]], "relaxed_in": "r²SCAN", "starting_structure": "a calculated one, made by putting other elements into a structure from the Materials Project or the Crystallography Open Database and relaxing it with the learned potential PET-OMat"}, "values": {"mean_charges_e": {"Ba": 1.26, "Zn": -0.1, "Ge": -0.95}, "charges_of_unlike_sites_e": {"Ge1": -0.61, "Ge2": -1.17, "Ge3": -0.63, "Ge4": -1.16}, "mean_basin_volumes_Å3": {"Ba": 28.7, "Zn": 21.7, "Ge": 30.8}}, "ground_state": {"method": "r²SCAN", "program": "our DFT code", "energy_above_hull_meV_per_atom": 33, "magnetic_order": "none"}, "run_times": {"this_property": ["Our DFT code, r²SCAN single point with Bader charges (12 atoms, 363 k-points): 55 s on 4 vCPUs (AMD EPYC)."]}}